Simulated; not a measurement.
{"formula": "CaMg(CO3)2", "space_group": "R-3", "property": "point defect", "of": {"defect": "interstitial Mg"}, "method": {"name": "HSE06 supercell at one k-point, with the atoms held where r²SCAN left them after a search in PBEsol, and corrected for its size", "program": "VASP 6.6.1, with our DFT code for the band gap and the permittivities, and pydefect 0.10.1 for the correction", "known_error": "This sort of defect wasn't checked systematically, but donors' levels deeper than 0.1 eV were 0.3 eV from measured ones on average, and anion vacancies' 0.5 eV."}, "notes": ["Charges from +2 to −2 were calculated, in a supercell of 80 atoms whose images lie 9.6 Å apart. There, at one mean-value k-point, away from Γ, VASP relaxed eleven defect structures with PBEsol, and then, with r²SCAN, the best at each charge that the defect held. A relaxation stops, often at its first step in the second functional, once it is predicted to gain under 4 meV more in the first or 8 meV in the second, and that gain is counted. One that runs out of steps may have up to 50 meV left. The size correction (after Kumagai and Oba) uses a static permittivity of 6.4 to 8.0 by axis.", "A charge more negative than 0 would be unusual for this defect, and isn't counted.", "Only its likeliest places were calculated, so a lower one may have been missed. Only the nearest neighbours are listed, so longer bonds may be left out.", "The remaining notes are on the crystal's structure and ground state.", "The gap in r²SCAN is typically 20 to 30% too narrow, by our tests."], "caution": "Some of these results are doubtful; see the notes after them.", "structure": {"cell": {"a": 4.81, "c": 15.937}, "sites": [["Ca", "3a", 0, 0, 0], ["Mg", "3b", 0, 0, 0.5], ["C", "6c", 0, 0, 0.2427], ["O", "18f", 0.0342, 0.2826, 0.2437]], "relaxed_in": "r²SCAN", "starting_structure": "a measured one from the Crystallography Open Database"}, "values": {"host_band_gap_eV": 7.21, "stable_charges": [2, 1, 0], "further_charges_may_be_stable": true, "transition_levels": [{"charges": "+2/+1", "above_valence_band_eV": 3.76, "below_conduction_band_eV": 3.45}, {"charges": "+1/0", "above_valence_band_eV": 4.72, "below_conduction_band_eV": 2.49}]}, "ground_state": {"method": "r²SCAN", "program": "our DFT code", "energy_above_hull_meV_per_atom": 0, "magnetic_order": "none"}, "notes_on_the_results": {"notes": ["VASP then ran HSE06 on five of the defect's structures and on the perfect cell, with the atoms held. Those are the states that were stable in r²SCAN or might become so, and the hybrid hasn't tested any other charge. The valence-band top is the perfect cell's highest level, moved by r²SCAN's step from its k-point to the true top, and the gap of 7.2 eV is HSE06's by our DFT code.", "The study in r²SCAN has these doubts. At a charge of −1, but for the move of the conduction-band bottom to HSE06's, electrons are bound hardly more deeply than in the perfect crystal, if at all, and may lie on the host. So that charge isn't counted. Whether a charge more negative than 0 is stable isn't known, since that turns on an energy that this method can't give. The hybrid ran only on its structures, so a level beside a charge of −1 isn't settled here either.", "As the Fermi level rises through the gap, the defect's charge seems to go from +2 to +1, then 0, then −1, then −2. (+2/+1) lies 3.76 eV above the valence-band top and 3.45 eV below the conduction-band bottom. (+1/0) lies 4.72 eV above the valence-band top and 2.49 eV below the conduction-band bottom. (0/−1) isn't settled, and came out 6.33 eV above the valence-band top and 0.88 eV below the conduction-band bottom. (−1/−2) isn't settled, and came out 6.46 eV above the valence-band top and 0.76 eV below the conduction-band bottom.", "Counting from the valence-band top, the study from r²SCAN's energies, in the same gap, has (+2/+1) at 3.55 eV; (+1/0) at 4.66 eV; (0/−1) at 6.10 eV; (−1/−2) at 6.31 eV. Not all of that study's levels are settled.", "At a charge of +2, it has 5 O at 1.90 to 2.30 Å and 1 C at 2.05 Å. At a charge of +1, with one unpaired electron and 63% of the atoms' spin on one C, it has 6 O at 1.99 to 2.09 Å and 1 C at 2.07 Å. At a charge of 0, it has 6 O at 1.97 to 2.04 Å and 1 C at 2.13 Å. At a charge of −1, with one unpaired electron and 54% of the atoms' spin on one C, it has 6 O at 1.98 to 2.07 Å and 1 C at 2.13 Å, and one C atom has moved 0.7 Å away from it. At a charge of −2, it has 6 O at 1.95 to 2.08 Å and 1 C at 2.14 Å, and one C atom has moved 0.7 Å away from it.", "At a charge of 0, HSE06 leaves a force of 1.0 eV/Å, net of any in the perfect cell, on an atom, so that state might gain up to some tenths of an eV by relaxing.", "At a charge of −1 or −2 the defect has more electrons than its kind usually holds. The extra electrons may be trapped on the host's atoms beside it, and no run shows whether they would be lower if trapped far away.", "HSE06 often makes so wide a gap too narrow, by a few tenths of an eV or, in the widest, by over 2 eV, so levels may lie further from one edge or both than is given, and one just inside the true gap may be missed."]}, "run_times": {"this_property": ["Our DFT code, r²SCAN single point (10 atoms, 98 k-points): 5 s on 4 vCPUs (AMD EPYC).", "Our DFT code, HSE06 single point with band energies (10 atoms, 4×4×4 k-mesh, bands at 3 k-points): 19 s on 16 vCPUs (AMD EPYC).", "Our DFT code, r²SCAN single point with band energies (10 atoms, 196 k-points, bands at 4 k-points): 6 s on 4 vCPUs (AMD EPYC).", "Our DFT code, r²SCAN DFPT Γ-point phonons, permittivity and Born charges with their ground state (10 atoms, 98 k-points, further k-points of its own for the field's response): 12 s on 16 vCPUs (AMD EPYC).", "pydefect, finite-size charge corrections, 17 runs: 2 to 4 s each on 4 vCPUs, summing to 42 s.", "Its runs, timed or not, include those on the perfect crystal, and the semilocal search for the defect's structures."]}}